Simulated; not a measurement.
{"material": "amorphous SiO₂/largely crystalline HfO₂ with an oxide layer of 50% Y and 50% Zr", "family": "dipole layers between amorphous silica and largely crystalline hafnia", "design": {"dopant": "Y", "codopant": "Zr", "share": 50}, "added_cations_1e14_per_cm2": {"Y": 3.63, "Zr": 3.63}, "method": "Learned potentials made this structure. NEP89 quenched the two films, and PET-MAD relaxed them, and then, with every mass set to 25 u, melted the middle of the stack at 5000 K, held it at 3200 K for 4.5 ps, cooled it to 1400 K in 9 ps and then to 100 K, and relaxed it. r²SCAN at 500 eV (PAW, Γ point, dipole correction) then relaxed it for up to 12 steps, towards 0.12 eV/Å. Atoms tagged 0 stayed where the potentials put them, and those tagged 2 moved as one body. The undoped stacks' and crystalline oxides' values were calculated beforehand in the DFT code, with the same PAW files. A threshold shift is the vacuum step of a blank, which is the same stack with a layer of HfO₂, less this stack's.", "check_against_measurements": "This method missed its check: for six elements, differences between mean shifts were 0.32 V off, where 0.25 was allowed and predicting no change gives 0.44. That supports a large change's direction, and not its size. The other quantities are unchecked. Measured with Y alone, in other stacks: −0.14 V for 0.1 nm of its oxide, and −0.22 V for 0.7 nm (Zheng et al., IEEE Transactions on Electron Devices, 2022). No measured shift was compared for Zr.", "limits": "There is no silicon channel, gate metal or fixed charge, and the layer was put at the interface by hand. The potentials have no explicit long-range electrostatics. PET-MAD's energies favour large dipoles more than r²SCAN's do, so it probably exaggerates differences between layers. The slab's free faces can set its gap. The melt's height is fixed by an assumed volume for each oxide, which the added thickness mostly repeats.", "note": "This is one small glass. Its step scatters from glass to glass by 0.6 to 1.2 V, depending on the layer, so only the mean of many is a prediction. A state's shares are as the DFT code divides it among the atoms, and another division would give other shares.", "zero_of_the_shifts": "The blank only adds HfO₂ to HfO₂, which should shift nothing, yet its vacuum step lies 0.26 ± 0.05 V from that of the stack with no layer, for an unknown cause. So the zero of these shifts is unsure by about that much, and those from the blank were mostly more negative than the measured ones.", "threshold_shift_of_all_cells_V": {"mean": -0.286, "standard_error": 0.068, "cells": 128, "mean_from_the_stack_with_no_layer": -0.021}, "r2SCAN": {"vacuum_step_hafnia_less_silica_eV": 0.105, "slab_gap_eV": 4.237, "highest_filled_state_shares": {"Si": 0.0, "O": 0.95, "Hf": 0.04, "Y": 0.0, "Zr": 0.0}, "lowest_empty_state_shares": {"Si": 0.01, "O": 0.35, "Hf": 0.18, "Y": 0.05, "Zr": 0.4}, "threshold_shift_V": -0.501, "largest_force_left_eV_per_angstrom": 0.077, "dopants": {"Y": {"effective_coordination_number": 4.94, "oxygen_bond_angstrom": 2.255, "share_of_its_oxygens_on_Si": 0.32, "share_of_its_oxygens_on_Hf": 0.58}, "Zr": {"effective_coordination_number": 5.41, "oxygen_bond_angstrom": 2.104, "share_of_its_oxygens_on_Si": 0.38, "share_of_its_oxygens_on_Hf": 0.62}}, "Si_O_Si_bridges": 43, "oxygens_on_one_Si": 11, "O_O_bonds": 0}, "structure_from_the_learned_potentials": {"cell_angstrom": [10.5, 10.5, 30.0], "elements": "Si O O Si Si Si Si O O Si Si O Si O O O O O O Si O O Si O O O O Si O Si O Si O O O O O O Si O O O Si O Si O Si Si O Si O Si Si O O Si O O O O O O O Si O Si O O O O O O O O O O Hf O O O O O O Hf Hf O Hf Hf Hf Hf O Hf O O Hf Hf Hf O O O O O O Hf Hf O O O O O O O Hf O O Hf O O O O O Hf O Hf O O O O O O O Hf O Hf O Hf Hf O O O Hf O Hf Hf O O Y O Zr Zr Y O Y O O Zr Zr O O O O O O Y O O", "tags": "1110011111001010100011011001101010001010101110000111001010011011011101011112112112111111121112112111212211211121221112212111221212211211211122111111111111111111111111", "positions_angstrom": [[9.458, 10.365, 13.32], [4.541, 5.035, 10.355], [4.179, 9.17, 12.343], [3.596, 3.694, 6.627], [5.059, 10.08, 8.447], [9.415, 2.701, 11.95], [5.365, 6.584, 13.476], [1.148, 5.326, 17.9], [10.18, 9.352, 12.266], [3.871, 5.954, 15.924], [6.963, 6.134, 8.214], [6.933, 4.547, 8.505], [0.397, 9.423, 10.823], [4.485, 0.013, 5.236], [9.153, 1.131, 12.325], [4.47, 0.942, 7.75], [0.491, 2.877, 11.441], [0.477, 1.61, 7.894], [4.698, 9.013, 7.299], [1.615, 8.083, 7.086], [5.954, 6.654, 11.914], [10.062, 5.751, 9.397], [4.222, 6.594, 6.58], [2.784, 4.97, 15.293], [8.36, 3.316, 10.815], [10.227, 4.294, 7.236], [6.672, 10.283, 8.613], [3.458, 8.953, 10.916], [10.306, 5.094, 15.128], [5.058, 1.201, 6.233], [8.516, 7.046, 11.196], [3.952, 9.093, 5.835], [10.251, 10.499, 9.79], [4.401, 7.62, 5.299], [2.312, 8.982, 5.876], [0.42, 6.954, 7.013], [3.782, 6.156, 12.811], [8.428, 6.353, 7.512], [4.416, 3.538, 9.721], [5.656, 6.439, 7.322], [2.003, 9.706, 11.199], [4.059, 3.789, 8.174], [1.751, 3.544, 10.672], [3.225, 2.763, 10.586], [7.336, 3.266, 9.508], [4.502, 2.638, 5.783], [7.608, 0.792, 7.714], [0.862, 3.185, 7.711], [8.03, 2.126, 8.586], [7.004, 7.517, 11.01], [6.564, 7.726, 14.038], [10.017, 6.657, 10.767], [9.959, 5.845, 7.752], [2.048, 3.235, 6.61], [0.324, 7.962, 10.196], [10.395, 0.1, 8.147], [6.707, 7.148, 9.454], [1.39, 3.783, 9.137], [3.802, 5.15, 5.978], [4.276, 9.742, 9.793], [2.187, 4.964, 11.353], [8.996, 0.065, 7.285], [9.671, 7.734, 15.369], [3.521, 5.925, 11.221], [0.916, 9.347, 7.886], [6.499, 4.833, 15.494], [5.838, 2.798, 10.013], [6.802, 9.058, 11.451], [6.688, 1.162, 6.398], [0.148, 6.144, 12.131], [2.917, 7.122, 7.494], [4.532, 7.01, 14.905], [6.499, 8.526, 20.825], [9.253, 5.433, 19.999], [7.161, 0.55, 18.745], [6.731, 0.391, 24.764], [6.447, 1.429, 16.886], [0.702, 2.775, 16.111], [8.661, 6.167, 23.124], [5.145, 5.002, 16.474], [2.567, 9.131, 18.476], [9.925, 4.127, 22.382], [7.081, 3.328, 15.315], [9.227, 0.79, 18.388], [7.858, 4.285, 19.195], [3.561, 5.591, 19.636], [2.581, 0.564, 19.0], [5.238, 6.939, 20.193], [0.152, 2.512, 21.396], [5.259, 5.967, 23.633], [9.058, 7.787, 21.006], [5.568, 2.538, 21.862], [5.148, 8.438, 18.747], [3.572, 9.558, 23.592], [5.737, 10.096, 19.85], [10.288, 6.077, 21.69], [7.598, 7.745, 22.417], [3.917, 0.143, 20.64], [2.925, 1.781, 13.982], [4.708, 2.158, 15.936], [6.644, 4.968, 24.607], [3.472, 7.055, 17.079], [0.364, 7.668, 22.888], [5.491, 10.01, 23.573], [2.226, 7.008, 18.789], [0.735, 1.143, 18.145], [7.405, 2.834, 22.674], [6.197, 6.227, 21.858], [6.625, 3.226, 20.304], [3.624, 7.674, 21.256], [1.983, 2.63, 22.508], [2.354, 10.426, 16.149], [2.736, 0.702, 22.336], [6.057, 8.038, 23.744], [5.847, 5.034, 13.972], [9.645, 8.146, 19.028], [4.024, 2.83, 20.491], [6.377, 0.423, 21.956], [4.617, 4.254, 22.61], [6.271, 5.546, 19.096], [3.505, 6.698, 24.135], [2.848, 4.206, 21.522], [4.606, 0.416, 18.0], [0.535, 9.147, 15.99], [8.54, 9.424, 23.035], [9.884, 0.959, 22.479], [1.316, 3.743, 20.179], [8.896, 2.554, 24.713], [6.426, 9.468, 16.521], [1.832, 5.793, 22.101], [4.452, 1.444, 23.16], [0.711, 3.367, 18.274], [9.64, 9.976, 19.938], [8.174, 1.083, 23.594], [2.759, 2.645, 17.968], [10.165, 9.437, 21.898], [8.298, 4.21, 23.808], [9.534, 2.571, 19.56], [1.476, 0.945, 20.643], [9.472, 9.568, 17.345], [2.455, 7.826, 22.891], [1.45, 9.757, 22.64], [9.919, 6.047, 16.804], [4.35, 9.178, 16.848], [0.099, 0.058, 14.495], [6.6, 3.08, 17.847], [2.672, 10.002, 13.771], [7.62, 5.925, 15.81], [6.108, 9.73, 13.22], [2.56, 1.948, 15.95], [4.947, 2.743, 13.845], [8.512, 1.548, 16.571], [1.352, 6.086, 13.83], [1.701, 8.167, 14.636], [0.615, 7.659, 17.521], [7.711, 8.1, 15.733], [9.324, 3.246, 15.391], [0.781, 7.404, 20.097], [6.011, 1.164, 13.146], [4.532, 9.746, 14.858], [3.25, 7.386, 10.56], [8.444, 7.194, 17.758], [9.27, 3.361, 13.411], [4.734, 3.851, 18.677], [8.12, 9.797, 14.068], [9.262, 4.165, 17.437]]}, "structure_after_r2SCAN": {"cell_angstrom": [10.5, 10.5, 30.0], "elements": "Si O O Si Si Si Si O O Si Si O Si O O O O O O Si O O Si O O O O Si O Si O Si O O O O O O Si O O O Si O Si O Si Si O Si O Si Si O O Si O O O O O O O Si O Si O O O O O O O O O O Hf O O O O O O Hf Hf O Hf Hf Hf Hf O Hf O O Hf Hf Hf O O O O O O Hf Hf O O O O O O O Hf O O Hf O O O O O Hf O Hf O O O O O O O Hf O Hf O Hf Hf O O O Hf O Hf Hf O O Y O Zr Zr Y O Y O O Zr Zr O O O O O O Y O O", "tags": "1110011111001010100011011001101010001010101110000111001010011011011101011112112112111111121112112111212211211121221112212111221212211211211122111111111111111111111111", "positions_angstrom": [[9.395, 10.578, 13.286], [4.514, 5.048, 10.357], [4.094, 9.252, 12.291], [3.596, 3.694, 6.627], [5.059, 10.08, 8.447], [9.429, 2.821, 11.872], [5.236, 6.83, 13.356], [1.157, 5.782, 17.746], [10.115, 9.532, 12.262], [3.875, 6.265, 15.851], [6.963, 6.134, 8.214], [6.933, 4.547, 8.505], [0.284, 9.518, 10.803], [4.485, 0.013, 5.236], [9.025, 1.311, 12.289], [4.47, 0.942, 7.75], [0.512, 2.8, 11.38], [0.477, 1.61, 7.894], [4.698, 9.013, 7.299], [1.615, 8.083, 7.086], [5.798, 6.878, 11.795], [10.08, 5.79, 9.409], [4.222, 6.594, 6.58], [2.818, 5.156, 15.335], [8.38, 3.435, 10.747], [10.227, 4.294, 7.236], [6.672, 10.283, 8.613], [3.372, 8.973, 10.874], [10.379, 5.522, 14.967], [5.058, 1.201, 6.233], [8.446, 6.878, 11.296], [3.952, 9.093, 5.835], [10.206, 10.623, 9.773], [4.401, 7.62, 5.299], [2.312, 8.982, 5.876], [0.42, 6.954, 7.013], [3.685, 6.227, 12.713], [8.428, 6.353, 7.512], [4.417, 3.548, 9.716], [5.656, 6.439, 7.322], [1.91, 9.716, 11.1], [4.059, 3.789, 8.174], [1.766, 3.509, 10.654], [3.244, 2.743, 10.563], [7.34, 3.281, 9.486], [4.502, 2.638, 5.783], [7.608, 0.792, 7.714], [0.862, 3.185, 7.711], [8.03, 2.126, 8.586], [7.022, 7.577, 10.978], [6.428, 7.952, 13.943], [9.976, 6.739, 10.757], [9.959, 5.845, 7.752], [2.048, 3.235, 6.61], [-0.002, 8.129, 10.089], [10.395, 0.1, 8.147], [6.772, 7.196, 9.416], [1.39, 3.783, 9.137], [3.802, 5.15, 5.978], [4.237, 9.744, 9.766], [2.142, 4.947, 11.28], [8.996, 0.065, 7.285], [9.723, 8.188, 15.275], [3.423, 5.95, 11.14], [0.916, 9.347, 7.886], [6.529, 5.142, 15.332], [5.846, 2.828, 10.02], [6.91, 9.141, 11.363], [6.688, 1.162, 6.398], [0.353, 6.492, 12.062], [2.917, 7.122, 7.494], [4.289, 7.286, 14.683], [6.447, 9.001, 20.592], [9.257, 5.976, 19.72], [7.109, 1.047, 18.544], [6.666, 0.874, 24.538], [6.478, 1.936, 16.676], [0.698, 3.212, 15.942], [8.596, 6.65, 22.898], [5.226, 5.43, 16.344], [2.456, 9.659, 18.006], [9.86, 4.61, 22.156], [7.111, 3.64, 15.082], [9.177, 1.242, 18.244], [7.848, 4.775, 18.977], [3.533, 5.996, 19.51], [2.55, 1.113, 18.727], [5.186, 7.412, 19.975], [0.107, 2.985, 21.198], [5.194, 6.451, 23.407], [8.991, 8.246, 20.807], [5.498, 3.035, 21.664], [5.016, 8.922, 18.58], [3.507, 10.042, 23.366], [5.673, 10.585, 19.644], [10.228, 6.557, 21.491], [7.533, 8.229, 22.191], [3.839, 0.586, 20.381], [3.0, 2.292, 13.678], [4.778, 2.613, 15.652], [6.578, 5.452, 24.381], [3.484, 7.378, 16.981], [0.298, 8.151, 22.661], [5.426, 10.493, 23.347], [2.185, 7.464, 18.646], [0.666, 1.622, 17.985], [7.34, 3.317, 22.448], [6.119, 6.715, 21.638], [6.536, 3.751, 20.072], [3.511, 8.155, 20.976], [1.918, 3.114, 22.282], [2.327, 11.147, 15.859], [2.67, 1.185, 22.11], [5.992, 8.521, 23.518], [5.806, 5.324, 13.851], [9.569, 8.577, 18.846], [3.96, 3.251, 20.294], [6.312, 0.906, 21.73], [4.552, 4.737, 22.384], [6.258, 6.051, 18.891], [3.44, 7.182, 23.909], [2.792, 4.702, 21.283], [4.619, 0.885, 17.765], [0.655, 9.68, 16.004], [8.475, 9.908, 22.809], [9.819, 1.442, 22.253], [1.267, 4.214, 19.97], [8.831, 3.038, 24.487], [6.403, 9.71, 16.374], [1.767, 6.276, 21.875], [4.387, 1.928, 22.934], [0.682, 3.818, 18.078], [9.542, 10.428, 19.765], [8.108, 1.566, 23.368], [2.764, 3.08, 17.77], [10.107, 9.911, 21.684], [8.232, 4.693, 23.582], [9.462, 3.06, 19.378], [1.439, 1.439, 20.407], [9.486, 10.014, 17.234], [2.39, 8.309, 22.665], [1.385, 10.24, 22.414], [9.931, 6.495, 16.627], [4.338, 9.635, 16.676], [0.02, 0.396, 14.415], [6.631, 3.6, 17.606], [2.671, 10.483, 13.658], [7.707, 6.194, 15.592], [6.06, 9.918, 13.048], [2.65, 2.681, 15.631], [5.074, 3.045, 13.504], [8.533, 1.978, 16.396], [1.455, 6.568, 13.832], [1.777, 8.671, 14.648], [0.577, 8.075, 17.408], [7.715, 8.418, 15.561], [9.37, 3.67, 15.224], [0.753, 7.979, 19.938], [6.008, 1.343, 12.884], [4.533, 10.131, 14.685], [3.139, 7.413, 10.479], [8.4, 7.605, 17.534], [9.37, 3.636, 13.248], [4.753, 4.308, 18.546], [8.033, 10.015, 13.987], [9.281, 4.601, 17.258]]}, "run_times": ["melt and quench of 2 cells with the learned potential PET-MAD, 64 runs (166 atoms): 2,063 to 6,118 s each on 4 vCPUs (AMD EPYC, Intel Xeon).", "r²SCAN relaxation, 128 runs (166 atoms): 125 to 1,102 s each on 16 vCPUs (AMD EPYC, Intel Xeon).", "HSE06 single point, 4 runs (166 atoms): 423 to 1,475 s each on 16 vCPUs (AMD EPYC, Intel Xeon)."]}